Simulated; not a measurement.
{"material": "amorphous Hf₈₅Ba₁₅ oxide", "nominal_atomic_percent": {"Ba": 5.26, "Hf": 29.82, "O": 64.91}, "how_its_cells_were_made": "The learned potential PET-MAD-S 1.6 cooled 6 melts of about 101 atoms (starting temperature 4400 to 4500 K) at 97 to 99 K/ps, with its pressure corrected to DFT's, to 45% of their starting temperature, and then to 300 K in a few ps. VASP, in r²SCAN+rVV10 without spin, then relaxed each glass's atoms and volume at 0 K. Springs kept the hot anions from pairing. So fast a quench leaves more disorder than a real glass has, and the composition may really crystallise or unmix.", "cell": "Number 4 of 6. One cell's values scatter about the glass's.", "atoms_in_the_cell": {"Ba": 5, "Hf": 30, "O": 65}, "structure": {"method": "A learned potential's quench, last relaxed in r²SCAN+rVV10 by our DFT code.", "cubic_cell_side_angstrom": 11.076, "positions_angstrom": {"Ba": [[5.23, 9.53, 6.48], [9.68, 2.59, 8.93], [2.87, 3.74, 5.08], [10.27, 10.61, 2.52], [5.66, 2.3, 8.16]], "Hf": [[7.77, 6.54, 7.1], [9.67, 6.88, 9.55], [0.42, 5.27, 2.86], [7.81, 10.02, 8.84], [7.98, 0.79, 5.46], [9.74, 3.04, 2.03], [0.96, 7.88, 1.07], [7.0, 4.92, 10.32], [5.27, 1.22, 3.72], [0.41, 10.24, 9.51], [7.03, 7.95, 0.09], [1.26, 4.82, 10.69], [4.15, 8.62, 9.99], [3.77, 2.34, 0.82], [8.4, 6.72, 2.89], [10.14, 9.47, 6.75], [2.09, 8.03, 4.36], [2.21, 0.26, 6.03], [10.96, 2.19, 5.05], [8.44, 4.09, 5.09], [1.86, 8.28, 7.62], [3.4, 10.09, 1.54], [6.01, 4.04, 2.42], [3.91, 5.55, 8.02], [11.0, 6.08, 6.17], [3.87, 5.9, 0.83], [7.48, 1.47, 0.6], [6.66, 9.57, 2.76], [5.37, 6.48, 4.55], [2.27, 2.14, 8.58]], "O": [[0.93, 3.67, 9.21], [8.73, 8.67, 10.2], [0.89, 1.02, 9.58], [2.96, 5.75, 9.97], [0.31, 6.68, 10.65], [4.0, 7.85, 4.13], [6.18, 7.23, 6.27], [2.19, 9.19, 9.37], [9.11, 5.02, 10.21], [10.56, 7.15, 2.43], [3.82, 7.73, 8.09], [8.24, 8.5, 1.82], [9.42, 1.92, 3.7], [0.9, 10.27, 7.31], [5.25, 6.9, 10.75], [4.76, 10.51, 2.89], [2.72, 0.88, 1.63], [2.72, 4.02, 0.84], [7.26, 2.97, 10.1], [4.76, 5.71, 2.67], [9.44, 4.86, 3.14], [7.35, 0.36, 10.08], [9.54, 1.6, 0.69], [10.57, 4.24, 5.58], [8.98, 6.34, 5.26], [7.65, 0.08, 2.08], [0.3, 9.61, 0.35], [1.9, 6.14, 1.75], [7.44, 6.14, 1.12], [4.28, 5.56, 5.95], [3.72, 2.18, 9.99], [3.33, 0.66, 7.67], [8.42, 8.56, 7.31], [7.58, 4.54, 6.74], [5.68, 8.96, 1.14], [0.29, 8.13, 5.73], [3.32, 3.68, 7.66], [5.64, 1.81, 1.54], [9.42, 10.51, 5.21], [1.23, 2.02, 6.65], [1.37, 6.09, 4.47], [4.46, 3.06, 3.22], [5.31, 4.34, 0.54], [4.01, 10.43, 10.82], [3.87, 1.03, 5.07], [6.09, 9.05, 9.37], [3.05, 8.08, 0.66], [7.79, 3.32, 1.69], [6.85, 2.38, 4.61], [6.87, 7.79, 3.79], [6.98, 5.13, 3.9], [9.73, 10.7, 8.44], [1.73, 9.08, 2.72], [10.98, 8.29, 8.47], [0.6, 3.3, 3.45], [1.66, 6.28, 7.25], [9.8, 6.05, 7.75], [7.21, 0.18, 7.2], [11.06, 4.25, 1.09], [7.55, 6.66, 9.2], [2.67, 9.25, 5.88], [5.61, 4.91, 8.77], [0.88, 0.53, 4.52], [9.18, 2.27, 6.21], [6.55, 10.76, 4.53]]}}, "density": {"method": "The volume that VASP's r²SCAN+rVV10 gave after the learned potential's quench.", "known_error": "It was 4% from the measured density (root mean square) in 45 oxide glasses and dense films.", "g_per_cm3": 8.65}, "thermal_conductivity": {"method": "Calculated by the harmonic theory of Allen and Feldman, in r²SCAN+rVV10 without spin, by our plane-wave PAW DFT code. That relaxed the cell's atoms again at its volume, to 0.003 eV/Å, and found its force constants by perturbation theory, at 500 eV and Γ. They were interpolated to 4×4×4 wavevectors, with the long-ranged forces of the Born charges. A mode's diffusivity sums its couplings to the others by the heat flux, and we gave that sum's delta function a Gaussian's standard deviation of 1 meV, which is four spacings of the lower half of the modes. The modes have Bose–Einstein statistics, and the structure is frozen at every temperature. Anharmonicity, the long free paths of sound waves, any electrons' heat and a film's interfaces are left out.", "known_error": "It usually reads low, and it failed its check on films. For about 55 bulk oxide glasses at room temperature, it gave a median 0.8 of the measured value, and 0.65 to 1.1 for eight in ten. About a quarter of those were measured as diffusivities, which we multiplied by our own heat capacities. For 19 oxide and nitride films the median was 0.8 too, but that range was 0.5 to 1.6, and it predicted the changes between one laboratory's films no better than assuming none. In–Zn and In–Ga–Zn oxides read 0.45 to 0.75, and no oxide of Hf or Zr could be checked. Other temperatures are nearly unchecked, and the cold values can be much lower still, as Si₃N₄'s was at 100 K.", "cautions": ["Some of these results are doubtful; see the notes after them."], "at_300_k_w_per_m_k": 0.706, "along_x_y_and_z_at_300_k_w_per_m_k": [0.754, 0.704, 0.659], "by_temperature_w_per_m_k": {"100 K": 0.374, "150 K": 0.498, "200 K": 0.591, "250 K": 0.658, "300 K": 0.706, "400 K": 0.764, "500 K": 0.797, "600 K": 0.816}, "notes_on_the_results": {"cautions": ["In this cell, some interpolated modes away from Γ are imaginary, and are left out."]}}, "dielectric_response": {"method": "Perturbation theory in r²SCAN+rVV10 by our DFT code, on a shifted 2×2×2 mesh, with the ions' part from the harmonic modes at Γ. One soft mode can dominate that part in a cell.", "known_error": "These weren't themselves checked against measurements. In 356 oxide cells both constants were a median 2% above those of a method in VASP, whose static constant erred by about 25% against measured oxides. That one was 1.6 to 1.8 times too high for five of nine films with much La or Zr, and only 0.4 to 0.6 of the four highest measured constants, those of Nb₂O₅, SrTa₂O₆, LaLuO₃ and a bismuth borate.", "electronic_dielectric_constant": 4.11, "static_dielectric_constant": 17.9, "mean_born_charges_e": {"Ba": 2.82, "Hf": 4.86, "O": -2.46}}, "run_times": ["r²SCAN+rVV10 relaxation, perturbation theory with a field and Allen–Feldman sums in our DFT code (100 atoms): 920 s on 16 vCPUs (AMD EPYC)."]}